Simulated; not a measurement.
{"formula": "Mg2ZnO3", "space_group": "P-3m1", "property": "point defect", "of": {"defect": "N on O's site", "site": ["O", "2d", "1/3", "2/3", 0.8283]}, "method": {"name": "HSE06 supercell at one k-point, with the atoms held where r²SCAN left them after a search in PBEsol, and corrected for its size", "program": "VASP 6.6.1, with our DFT code for the band gap and the permittivities, and pydefect 0.10.1 for the correction", "known_error": "Only two deep acceptors' levels were checked, which were 0.06 and 0.13 eV deeper than measured."}, "notes": ["Each charge's spin was chosen at a k-point that splits degenerate levels, and in PBEsol unless another came close there, so a higher one may be the true one. Only the nearest neighbours are listed, so longer bonds may be left out.", "The remaining notes are on the crystal's structure and ground state.", "The gap in r²SCAN is typically 20 to 30% too narrow, by our tests."], "caution": "Some of these results are doubtful; see the notes after them.", "structure": {"cell": {"a": 2.991, "c": 7.307}, "sites": [["Mg", "2d", "1/3", "2/3", 0.3341], ["Zn", "1a", 0, 0, 0], ["O", "1b", 0, 0, 0.5], ["O", "2d", "1/3", "2/3", 0.8283]], "relaxed_in": "r²SCAN", "starting_structure": "a calculated one from the Materials Project"}, "values": {"host_band_gap_eV": 4.97, "stable_charges": [2, 1, 0, -1], "transition_levels": [{"charges": "+2/+1", "above_valence_band_eV": 0.06, "below_conduction_band_eV": 4.9}, {"charges": "+1/0", "above_valence_band_eV": 0.91, "below_conduction_band_eV": 4.06}, {"charges": "0/-1", "above_valence_band_eV": 1.73, "below_conduction_band_eV": 3.24}]}, "ground_state": {"method": "r²SCAN", "program": "our DFT code", "energy_above_hull_meV_per_atom": 34, "magnetic_order": "none"}, "notes_on_the_results": {"notes": ["Charges from +3 to −1 were calculated, in a supercell of 96 atoms whose images lie 10.4 Å apart. There, at one mean-value k-point, away from Γ, VASP relaxed 19 defect structures with PBEsol, and then, with r²SCAN, the best at each charge that the defect held. A relaxation stops, often at its first step in the second functional, once it is predicted to gain under 4 meV more in the first or 8 meV in the second, and that gain is counted. One that runs out of steps may have up to 50 meV left. The size correction (after Kumagai and Oba) uses a static permittivity of 12.3 to 14.2 by axis. Of two sites it is on the one that is lowest at a charge of −1, by 0.90 eV in PBEsol. Its other charges were started only there, and on another site its levels may differ.", "VASP then ran HSE06 on four of the defect's structures and on the perfect cell, with the atoms held. Those are the states that were stable in r²SCAN or might become so, and the hybrid hasn't tested any other charge. The valence-band top is the perfect cell's highest level, moved by r²SCAN's step from its k-point to the true top, and the gap of 5.0 eV is HSE06's by our DFT code.", "As the Fermi level rises through the gap, the defect's charge goes from +2 to +1, then 0, then −1. (+2/+1) lies 0.06 eV above the valence-band top and 4.90 eV below the conduction-band bottom. (+1/0) lies 0.91 eV above the valence-band top and 4.06 eV below the conduction-band bottom. (0/−1) lies 1.73 eV above the valence-band top and 3.24 eV below the conduction-band bottom.", "Counting from the valence-band top, the study from r²SCAN's energies, in the same gap, has (+2/+1) at 0.68 eV; (+1/0) at 1.26 eV; (0/−1) at 1.98 eV.", "At a charge of −1, it has 3 Zn at 2.01 Å and 3 Mg at 2.10 Å, where O had 3 Mg at 2.10 Å and 3 Zn at 2.13 Å. At a charge of 0, with one unpaired electron and 62% of the atoms' spin on one N, it has 3 Zn at 2.08 Å and 3 Mg at 2.17 to 2.20 Å, where O had 3 Mg at 2.10 Å and 3 Zn at 2.13 Å. At a charge of +1, with two unpaired electrons and 58% of the atoms' spin on one N, it has 3 Zn at 2.10 Å and 3 Mg at 2.27 Å, where O had 3 Mg at 2.10 Å and 3 Zn at 2.13 Å. At a charge of +2, with three unpaired electrons and 49% of the atoms' spin on one N, it has 3 Zn at 2.10 Å and 3 Mg at 2.32 Å, where O had 3 Mg at 2.10 Å and 3 Zn at 2.13 Å.", "That near the valence-band top, and at so high a charge, (+2/+1) may not lie in the gap at all, given the error of the correction for the cell's size.", "HSE06 often makes so wide a gap too narrow, by a few tenths of an eV or, in the widest, by over 2 eV, so levels may lie further from one edge or both than is given, and one just inside the true gap may be missed.", "The remaining notes are on the crystal's structure and ground state.", "Learned potentials relaxed some other structures of this formula and put them higher, and DFT didn't calculate them, so one may still be lower."]}, "run_times": {"this_property": ["Our DFT code, r²SCAN single point (6 atoms, 243 k-points): 3 s on 4 vCPUs (AMD EPYC 9R45).", "Our DFT code, HSE06 single point with band energies (6 atoms, 147 k-points, bands at 3 k-points): 15 s on 16 vCPUs (AMD EPYC).", "Our DFT code, r²SCAN single point with band energies (6 atoms, 400 k-points, bands at 4 k-points): 3 s on 4 vCPUs (AMD EPYC 9R45).", "Our DFT code, r²SCAN DFPT Γ-point phonons, permittivity and Born charges with their ground state (6 atoms, 243 k-points, further k-points of its own for the field's response): 12 s on 4 vCPUs (AMD EPYC 9R45).", "pydefect, finite-size charge corrections, 24 runs: 2 to 3 s each on 4 vCPUs, summing to 51 s.", "Its runs, timed or not, include those on the perfect crystal, and the semilocal search for the defect's structures."]}}